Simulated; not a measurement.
{"formula": "CrMn3", "space_group": "P4/mmm", "property": "magnetic ordering temperature, exchange couplings and magnons", "method": {"name": "r²SCAN linear response, with a classical Monte Carlo", "program": "The DFT code and UppASD 6.0.2"}, "notes": ["The spins are turned slightly, with all the electrons free to relax, and the energy is mapped on E = −Σ J e·e over pairs of unit vectors, so a positive J favours parallel spins.", "The model leaves out anisotropy, which can hold a collinear order against a small gain.", "The Curie–Weiss temperature is much rougher than an ordering temperature, and can have the wrong sign where couplings compete.", "A coupling's neighbours are the number of such pairs that an atom of its first site has, on average.", "An element's sites are numbered as they come in the structure.", "The remaining notes are on the crystal's structure and ground state.", "r²SCAN puts the magnetic metals Cr, Fe and Co too low in energy beside many of their compounds, so one that has been made can seem unstable, most of all where that element is among its competing phases.", "r²SCAN can give a metal moments that are too large, or that the real one lacks, and can choose the wrong order.", "r²SCAN's large moments on Mn made several metals' volumes over 5% too large in our tests."], "values": {"curie_temperature_K": null, "mean_field_temperature_K": null, "curie_weiss_temperature_K": -2600, "model_keeps_the_order": false, "magnon_bandwidth_meV": null, "mean_spins_with_what_they_induce_μB": {"Cr": 3.39, "Mn1": 3.65, "Mn2": 3.75}, "chief_couplings": [{"pair": "Cr–Mn2", "distance_Å": 2.67, "neighbours": 8, "spins": "opposed", "J_meV": -95.4}, {"pair": "Cr–Mn2", "distance_Å": 5.15, "neighbours": 16, "spins": "opposed", "J_meV": -9.0}, {"pair": "Mn1–Mn2", "distance_Å": 2.67, "neighbours": 8, "spins": "opposed", "J_meV": 27.3}, {"pair": "Cr–Cr", "distance_Å": 3.01, "neighbours": 2, "spins": "parallel", "J_meV": 26.0}, {"pair": "Mn1–Mn1", "distance_Å": 3.01, "neighbours": 2, "spins": "parallel", "J_meV": -41.0}, {"pair": "Mn2–Mn2", "distance_Å": 3.01, "neighbours": 2, "spins": "parallel", "J_meV": -49.4}, {"pair": "Mn2–Mn2", "distance_Å": 3.12, "neighbours": 4, "spins": "parallel", "J_meV": -20.0}, {"pair": "Mn2–Mn2", "distance_Å": 4.41, "neighbours": 2, "spins": "parallel", "J_meV": -9.9}, {"pair": "Mn2–Mn2", "distance_Å": 4.41, "neighbours": 2, "spins": "parallel", "J_meV": -4.8}, {"pair": "Cr–Mn1", "distance_Å": 3.12, "neighbours": 4, "spins": "parallel", "J_meV": -71.0}]}, "structure": {"cell": {"a": 4.407, "c": 3.006}, "sites": [["Cr", "1a", 0, 0, 0], ["Mn", "1c", 0.5, 0.5, 0], ["Mn", "2e", 0, 0.5, 0.5]], "relaxed_in": "r²SCAN", "starting_structure": "a calculated one from the Alexandria database"}, "ground_state": {"method": "r²SCAN", "program": "dft", "energy_above_hull_meV_per_atom": 17, "magnetic_order": "ferrimagnetic"}, "notes_on_the_results": {"notes": ["In this calculation it is a metal.", "All of one atom's couplings add up to: Cr +735, Mn1 −302, Mn2 +243 meV. In such a sum each counts as positive where it favours this order. The model fades them out between 12 and 24 Å, and each sum is of the faded ones, though the chief couplings are given whole. Couplings that aren't listed change these sums markedly. In the model, parallel spins lie 460 meV per spin above this order, with the structure held.", "Cooled in UppASD, the model ends in a spiral or canted state, 120 meV per spin below this order. That gain is 51.7% of the cooled state's energy. In that state the Mn1–Mn2 pairs at 2.67 Å that are opposed in this order have a mean cosine of +0.94, and the Cr–Mn1 pairs at 3.12 Å that are parallel in this order have a mean cosine of −1.00.", "In a classical Monte Carlo (UppASD) the cooled state orders at 1500 K, against 2410 K in mean field. Since that state isn't the collinear order that was calculated, neither of its temperatures is given as a value. Couplings from small turns may not hold so far from the calculated order, so they suggest only that turning some spins would lower it. The order's stiffness depends on distant couplings, which fade out of the model between 12 and 24 Å, so the Monte Carlo's figure is rough. In a ferrimagnet the Curie–Weiss temperature describes only the susceptibility far above the transition, and says little about the transition itself.", "The response is on a k-mesh of 1,458 points, with a smearing of 0.1 eV.", "A metal's distant couplings converge slowly. In our test on 142 metals of up to 16 atoms, by the force theorem, a k-mesh 1.5 times as fine, with the couplings faded out by 36 Å, changed the mean-field temperature by a median 1%. It changed those stiffnesses and magnon speeds that we would give as values by a median 3%, and one in ten by over 14%, and it reversed the order's stability against small turns in 9 of the metals."]}, "run_times": {"this_property": ["r²SCAN single point (4 atoms, 250 k-points, spin-polarised, light settings): 8 s on 4 vCPUs (Intel Xeon).", "r²SCAN single point with exchange couplings (4 atoms, 1,458 k-points, spin-polarised): 11 min on 4 vCPUs (Intel Xeon).", "UppASD, classical Heisenberg Monte Carlo temperature scan with the model's ground state (4 spins and 7,884 couplings per cell, supercells of some thousands of spins): 18 min on 4 vCPUs (AMD EPYC).", "Together these used 1.9 vCPU-hours."]}}